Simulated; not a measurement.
{"formula": "Pb7Bi4Se13", "space_group": "C2/m", "property": "relaxed structure and ground state", "method": {"name": "RPBE", "program": "dft", "in_general": "The crystal is relaxed with density functional theory in a plane-wave PAW code, using RPBE, a GGA functional, with spin. DFT starts from a learned potential's guess (PET-MAD or PET-OMat) where that lies near the starting structure, and from the starting structure too where the guess goes far. A few collinear magnetic orders are tried wherever a moment survives, and the relaxation keeps the starting symmetry unless such an order lowers it. All this is at 0 K, for perfectly ordered crystals, without zero-point energy, spin–orbit coupling, a Hubbard U or long-range dispersion forces.", "caveats": ["Spin–orbit coupling, which is left out, may narrow or close this gap. In our tests on 266 insulators with bismuth, pooled over methods from PBE and r²SCAN to hybrids and G₀W₀, it took 0.45 eV off the gap in the median, and up to 1.7.", "The real crystal has Pb and Bi partly mixed. This is an ordered model of it."]}, "values": {"volume_Å3_per_atom": 32.63, "density_g_per_cm3": 7.03, "formation_energy_eV_per_atom": -0.448, "band_gap_eV": 0.78, "least_direct_gap_eV": 0.83, "magnetic_order": "none"}, "structure": {"cell": {"a": 14.601, "b": 4.34, "c": 24.904, "beta": 97.07}, "sites": [["Pb", "2a", 0, 0, 0], ["Pb", "4i", 0.1415, 0, 0.5435], ["Pb", "4i", 0.2492, 0, 0.2947], ["Pb", "4i", 0.4722, 0, 0.1575], ["Bi", "4i", 0.2569, 0, 0.9149], ["Bi", "4i", 0.4388, 0, 0.6215], ["Se", "2d", 0, 0.5, 0.5], ["Se", "4i", 0.0714, 0, 0.6482], ["Se", "4i", 0.1241, 0, 0.1123], ["Se", "4i", 0.1517, 0, 0.8137], ["Se", "4i", 0.2099, 0, 0.4104], ["Se", "4i", 0.371, 0, 0.0426], ["Se", "4i", 0.3864, 0, 0.7263]], "relaxed_in": "RPBE", "starting_structure": "a calculated one from the Materials Project", "before_relaxation": {"space_group": "C2/m", "cell": {"a": 14.303, "b": 4.3, "c": 23.938, "beta": 97.31}, "sites": [["Pb", "2a", 0, 0, 0], ["Pb", "4i", 0.1465, 0, 0.542], ["Pb", "4i", 0.2673, 0, 0.2819], ["Pb", "4i", 0.4892, 0, 0.1632], ["Bi", "4i", 0.2515, 0, 0.9133], ["Bi", "4i", 0.4385, 0, 0.6227], ["Se", "2d", 0, 0.5, 0.5], ["Se", "4i", 0.0767, 0, 0.6525], ["Se", "4i", 0.1264, 0, 0.1182], ["Se", "4i", 0.1423, 0, 0.8068], ["Se", "4i", 0.2078, 0, 0.4104], ["Se", "4i", 0.3684, 0, 0.0399], ["Se", "4i", 0.3769, 0, 0.7303]]}}, "notes_on_the_results": {"notes": ["Relaxed Pb₇Bi₄Se₁₃: space group C2/m, 24 atoms in the primitive cell, 32.63 Å³ per atom, 7.03 g/cm³", "Neighbours: Pb1 has 6 Se at 3.14 Å [PbSe₆ octahedron]. Pb2 has 6 Se (5 at 2.92 to 3.18 and 1 at 3.58 Å). Pb3 has 3 Se (2 at 2.94 and 1 at 3.01 Å) [PbSe₃ trigonal pyramid; 2 more Se at 3.56 Å]. Pb4 has 6 Se at 2.97 to 3.39 Å [PbSe₆ octahedron, uneven bonds, angles 80 to 97°]. Bi1 and Bi2 have 6 Se at 2.79 to 3.40 Å [BiSe₆ octahedron, uneven bonds, angles 86 to 96°]. Se1 has 4 Pb at 3.10 Å and 2 Bi at 3.26 Å. Se2 has 1 Pb at 2.92 Å and 2 Bi at 2.93 Å. Se3 has 2 Bi at 2.91 Å and 3 Pb (1 at 3.14 and 2 at 3.39 Å). Se4 has 1 Bi at 2.79 Å and 2 Pb at 2.97 Å. Se5 has 4 Pb (1 at 3.01, 2 at 3.18 and 1 at 3.58 Å) and 2 Bi at 3.10 Å. Se6 has 3 Pb (1 at 3.05 and 2 at 3.14 Å) and 3 Bi (2 at 3.13 and 1 at 3.40 Å). Se7 has 1 Bi at 2.81 Å and 3 Pb (2 at 2.94 and 1 at 3.34 Å).", "DFT ends in this structure both from the starting structure and from a learned potential's guess.", "Formation energy: −0.448 eV per atom, from fcc Pb (space group Fm-3m), rhombohedral Bi (space group R-3m) and trigonal Se (space group P3_121).", "Magnetism: no moments survive from a start with parallel spins.", "Band gap (RPBE): 0.78 eV, indirect, from a point near k = (0.71, 0, −0.22) to the zone-boundary point k = (1, 0, −0.5). At their nearest, the two edges' k-points lie 0.14 Å⁻¹ apart. The least direct gap is 0.83 eV, at the zone-boundary point k = (1, 0, −0.5). Spin–orbit coupling, which is left out, may narrow or close this gap. In our tests on 266 insulators with bismuth, pooled over methods from PBE and r²SCAN to hybrids and G₀W₀, it took 0.45 eV off the gap in the median, and up to 1.7. Here k is in the reciprocal axes of the conventional cell."]}, "run_times": {"this_calculation": ["The learned potential PET-MAD, first guess at the structure, which DFT may not use (24 atoms): 15 s on 4 vCPUs (AMD EPYC).", "RPBE single point, 2 runs (24 atoms, 20 k-points, spin-polarised): 49 to 52 s each on 4 vCPUs (AMD EPYC).", "RPBE relaxation, 5 runs (24 atoms): from 16 s (20 k-points, 4 steps) to 45 s (40 k-points, 8 steps) on 16 vCPUs, summing to 2.2 min.", "RPBE single point with band energies, 3 runs (24 atoms, 40 k-points): from 14 s (bands at 11 k-points) to 39 s (bands at 61 k-points) on 16 vCPUs, summing to 69 s.", "Together these used 62 vCPU-minutes."]}}